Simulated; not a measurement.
{"series": "The ions of CoF2X, in the gas", "what_changes": "the ligand X", "about": "These values are gathered from the members' own records, and the series may have further members that aren't given here. A pair of members is compared in the methods that have both. The methods disagree on it if two put it in opposite orders, each by more than any stated margin, and it's otherwise too close to tell if one is within that margin. Signs are counted likewise. A percentage is null where the mean size is within the margin. Agreement between methods doesn't show that they're right.", "quantities": [{"quantity": "the vertical ionisation energy, in eV", "methods_and_checks": ["Single points in PySCF, in a triple-zeta basis with diffuse functions (quadruple zeta for CCSD(T)), on ωB97X-D3(BJ) structures, with a shared spin–orbit shift and, unless the value is vertical, zero-point energy. A member may never have been made. The check that follows covers only the members that are marked as within it. On 24 measured vertical ionisation energies of transition metals' compounds (d⁰ and d¹⁰ halides and oxides, metallocenes and two carbonyls), ωB97M-V is off by a mean of 0.22 eV (2.3%), which passes the limit of 5% that was set beforehand, as do its trends."], "members": [{"member": "CoHF2 (X = H)", "note": "In the reference determinant of CCSD(T), CoHF2⁺ at the neutral's structure is a mixture of spins (⟨S²⟩ is 4.08, against 3.75 for a pure quartet), which makes CCSD(T) and B2GP-PLYP-D3(BJ) less sure. In the reference determinant of CCSD(T), CoHF2 is a mixture of spins (⟨S²⟩ is 2.26, against 2.00 for a pure triplet), which makes CCSD(T) and B2GP-PLYP-D3(BJ) less sure.", "ωB97M-V": 11.31, "PBE0-D3(BJ)": 11.08, "r²SCAN-D4": 10.74, "B2GP-PLYP-D3(BJ)": 11.32, "CCSD(T)": 11.16}, {"member": "CoF3 (X = F)", "note": "CCSD(T) is unsure, since its triples move it by 0.61 eV for this value.", "ωB97M-V": 13.43, "PBE0-D3(BJ)": 13.14, "r²SCAN-D4": 12.45, "B2GP-PLYP-D3(BJ)": 13.54, "CCSD(T)": 13.5}, {"member": "CoF2Cl (X = Cl)", "ωB97M-V": 12.26, "PBE0-D3(BJ)": 12.07, "r²SCAN-D4": 11.64, "B2GP-PLYP-D3(BJ)": 12.33, "CCSD(T)": 12.28}, {"member": "CoF2(NH2) (X = NH2, amido)", "ωB97M-V": 10.49, "PBE0-D3(BJ)": 10.36, "r²SCAN-D4": 10.13, "B2GP-PLYP-D3(BJ)": 10.53, "CCSD(T)": 10.55}, {"member": "CoF2(OH) (X = OH, hydroxo)", "ωB97M-V": 12.01, "PBE0-D3(BJ)": 11.79, "r²SCAN-D4": 11.32, "B2GP-PLYP-D3(BJ)": 12.24, "CCSD(T)": 12.1}], "agreement": {"margin": 0.05, "all methods": {"on_each_member's_sign": {"agree": 5, "disagree": 0}, "on_each_pair's_order": {"agree": 10, "disagree": 0}}, "PBE0-D3(BJ) against ωB97M-V": {"on_each_member's_sign": {"agree": 5, "disagree": 0}, "on_each_pair's_order": {"agree": 10, "disagree": 0}, "mean_difference": -0.212, "mean_absolute_difference_as_percent_of_the_mean_size": 1.8, "mean_absolute_difference_in_changes_between_members_as_percent_of_their_mean_size": 5.3}, "r²SCAN-D4 against ωB97M-V": {"on_each_member's_sign": {"agree": 5, "disagree": 0}, "on_each_pair's_order": {"agree": 10, "disagree": 0}, "mean_difference": -0.644, "mean_absolute_difference_as_percent_of_the_mean_size": 5.4, "mean_absolute_difference_in_changes_between_members_as_percent_of_their_mean_size": 19.9}, "B2GP-PLYP-D3(BJ) against ωB97M-V": {"on_each_member's_sign": {"agree": 5, "disagree": 0}, "on_each_pair's_order": {"agree": 10, "disagree": 0}, "mean_difference": 0.092, "mean_absolute_difference_as_percent_of_the_mean_size": 0.8, "mean_absolute_difference_in_changes_between_members_as_percent_of_their_mean_size": 7.5}, "CCSD(T) against ωB97M-V": {"on_each_member's_sign": {"agree": 5, "disagree": 0}, "on_each_pair's_order": {"agree": 10, "disagree": 0}, "mean_difference": 0.018, "mean_absolute_difference_as_percent_of_the_mean_size": 0.7, "mean_absolute_difference_in_changes_between_members_as_percent_of_their_mean_size": 7.8}}}, {"quantity": "the adiabatic ionisation energy, in eV", "methods_and_checks": ["Single points in PySCF, in a triple-zeta basis with diffuse functions (quadruple zeta for CCSD(T)), on ωB97X-D3(BJ) structures, with a shared spin–orbit shift and, unless the value is vertical, zero-point energy. A member may never have been made. Each ion has the lowest form that any start reached. Other isomers weren't searched for, and may lie lower. The check that follows covers only the members that are marked as within it. On 23 measured adiabatic ionisation energies of transition metals' compounds (small oxides, carbonyls, Cp compounds and three monofluorides), ωB97M-V is off by a mean of 0.22 eV (2.9%), which passes the limit of 5% that was set beforehand, as do its trends."], "members": [{"member": "CoHF2 (X = H)", "note": "CoHF2⁺ has 1 stretched or broken Co–H bond (2.81 Å) and 1 new F–H contact at a bonding distance (0.94 Å). So this value isn't comparable with an intact ion's. In the reference determinant of CCSD(T), CoHF2 is a mixture of spins (⟨S²⟩ is 2.26, against 2.00 for a pure triplet), which makes CCSD(T) and B2GP-PLYP-D3(BJ) less sure.", "ωB97M-V": 7.94, "PBE0-D3(BJ)": 8.0, "r²SCAN-D4": 8.62, "B2GP-PLYP-D3(BJ)": 7.71, "CCSD(T)": 8.08}, {"member": "CoF3 (X = F)", "note": "CCSD(T) is unsure, since its triples move it by 0.64 eV for this value. The quartet of CoF3⁺ lies too close to its sextet to be sure of its spin.", "ωB97M-V": 13.33, "PBE0-D3(BJ)": 13.04, "r²SCAN-D4": 12.41, "B2GP-PLYP-D3(BJ)": 13.1, "CCSD(T)": 13.31}, {"member": "CoF2Cl (X = Cl)", "note": "In r²SCAN-D4 the adiabatic ionisation energy is above the vertical one, by up to 0.31 eV in electronic energy, which a method's own lowest structures and states couldn't give. These are single points on ωB97X-D3(BJ)'s, so at least one of the two values is poor there. The quartet of CoF2Cl⁺ lies too close to its sextet to be sure of its spin.", "ωB97M-V": 11.9, "PBE0-D3(BJ)": 11.85, "r²SCAN-D4": 11.93, "B2GP-PLYP-D3(BJ)": 11.84, "CCSD(T)": 11.95}, {"member": "CoF2(NH2) (X = NH2, amido)", "note": "The quartet of CoF2(NH2)⁺ lies too close to its sextet to be sure of its spin.", "ωB97M-V": 10.11, "PBE0-D3(BJ)": 10.01, "r²SCAN-D4": 9.93, "B2GP-PLYP-D3(BJ)": 10.09, "CCSD(T)": 10.18}, {"member": "CoF2(OH) (X = OH, hydroxo)", "note": "The quartet of CoF2(OH)⁺ lies too close to its sextet to be sure of its spin.", "ωB97M-V": 11.58, "PBE0-D3(BJ)": 11.46, "r²SCAN-D4": 11.34, "B2GP-PLYP-D3(BJ)": 11.61, "CCSD(T)": 11.7}], "agreement": {"margin": 0.05, "all methods": {"on_each_member's_sign": {"agree": 5, "disagree": 0}, "on_each_pair's_order": {"agree": 10, "disagree": 0}}, "PBE0-D3(BJ) against ωB97M-V": {"on_each_member's_sign": {"agree": 5, "disagree": 0}, "on_each_pair's_order": {"agree": 10, "disagree": 0}, "mean_difference": -0.1, "mean_absolute_difference_as_percent_of_the_mean_size": 1.1, "mean_absolute_difference_in_changes_between_members_as_percent_of_their_mean_size": 6.1}, "r²SCAN-D4 against ωB97M-V": {"on_each_member's_sign": {"agree": 5, "disagree": 0}, "on_each_pair's_order": {"agree": 10, "disagree": 0}, "mean_difference": -0.126, "mean_absolute_difference_as_percent_of_the_mean_size": 3.7, "mean_absolute_difference_in_changes_between_members_as_percent_of_their_mean_size": 27.6}, "B2GP-PLYP-D3(BJ) against ωB97M-V": {"on_each_member's_sign": {"agree": 5, "disagree": 0}, "on_each_pair's_order": {"agree": 10, "disagree": 0}, "mean_difference": -0.102, "mean_absolute_difference_as_percent_of_the_mean_size": 1.0, "mean_absolute_difference_in_changes_between_members_as_percent_of_their_mean_size": 5.8}, "CCSD(T) against ωB97M-V": {"on_each_member's_sign": {"agree": 5, "disagree": 0}, "on_each_pair's_order": {"agree": 10, "disagree": 0}, "mean_difference": 0.072, "mean_absolute_difference_as_percent_of_the_mean_size": 0.7, "mean_absolute_difference_in_changes_between_members_as_percent_of_their_mean_size": 3.1}}}, {"quantity": "the adiabatic electron affinity, in eV", "methods_and_checks": ["Single points in PySCF, in a triple-zeta basis with diffuse functions (quadruple zeta for CCSD(T)), on ωB97X-D3(BJ) structures, with a shared spin–orbit shift and, unless the value is vertical, zero-point energy. A member may never have been made. Each ion has the lowest form that any start reached. Other isomers weren't searched for, and may lie lower. The check that follows covers only the members that are marked as within it. On 36 measured adiabatic electron affinities of transition metals' compounds (mostly oxides and carbonyls, with only two halides), ωB97M-V is off by a mean of 0.20 eV (9.8%), which passes the limit of 12% that was set beforehand, as do its trends."], "members": [{"member": "CoHF2 (X = H)", "note": "In the reference determinant of CCSD(T), CoHF2 is a mixture of spins (⟨S²⟩ is 2.26, against 2.00 for a pure triplet), which makes CCSD(T) and B2GP-PLYP-D3(BJ) less sure.", "ωB97M-V": 2.99, "PBE0-D3(BJ)": 2.86, "r²SCAN-D4": 2.49, "B2GP-PLYP-D3(BJ)": 3.15, "CCSD(T)": 2.86}, {"member": "CoF3 (X = F)", "note": "In B2GP-PLYP-D3(BJ), CoF3⁻ slid away from the electronic state that it started in.", "ωB97M-V": 3.86, "PBE0-D3(BJ)": 3.62, "r²SCAN-D4": 3.14, "B2GP-PLYP-D3(BJ)": 3.96, "CCSD(T)": 3.76}, {"member": "CoF2Cl (X = Cl)", "ωB97M-V": 4.15, "PBE0-D3(BJ)": 3.89, "r²SCAN-D4": 3.39, "B2GP-PLYP-D3(BJ)": 4.24, "CCSD(T)": 4.03}, {"member": "CoF2(NH2) (X = NH2, amido)", "note": "CoF2(NH2)⁻ keeps 1 imaginary mode, of up to 151i cm⁻¹, which pushing the atoms that way didn't remove.", "ωB97M-V": 2.94, "PBE0-D3(BJ)": 2.66, "r²SCAN-D4": 2.25, "B2GP-PLYP-D3(BJ)": 3.0, "CCSD(T)": 2.81}, {"member": "CoF2(OH) (X = OH, hydroxo)", "ωB97M-V": 3.38, "PBE0-D3(BJ)": 3.12, "r²SCAN-D4": 2.65, "B2GP-PLYP-D3(BJ)": 3.5, "CCSD(T)": 3.27}], "agreement": {"margin": 0.05, "all methods": {"on_each_member's_sign": {"agree": 5, "disagree": 0}, "on_each_pair's_order": {"agree": 9, "disagree": 0, "too_close_to_tell": 1}}, "PBE0-D3(BJ) against ωB97M-V": {"on_each_member's_sign": {"agree": 5, "disagree": 0}, "on_each_pair's_order": {"agree": 9, "disagree": 0, "too_close_to_tell": 1}, "mean_difference": -0.234, "mean_absolute_difference_as_percent_of_the_mean_size": 6.8, "mean_absolute_difference_in_changes_between_members_as_percent_of_their_mean_size": 9.7}, "r²SCAN-D4 against ωB97M-V": {"on_each_member's_sign": {"agree": 5, "disagree": 0}, "on_each_pair's_order": {"agree": 9, "disagree": 0, "too_close_to_tell": 1}, "mean_difference": -0.68, "mean_absolute_difference_as_percent_of_the_mean_size": 19.6, "mean_absolute_difference_in_changes_between_members_as_percent_of_their_mean_size": 17.0}, "B2GP-PLYP-D3(BJ) against ωB97M-V": {"on_each_member's_sign": {"agree": 5, "disagree": 0}, "on_each_pair's_order": {"agree": 9, "disagree": 0, "too_close_to_tell": 1}, "mean_difference": 0.106, "mean_absolute_difference_as_percent_of_the_mean_size": 3.1, "mean_absolute_difference_in_changes_between_members_as_percent_of_their_mean_size": 7.0}, "CCSD(T) against ωB97M-V": {"on_each_member's_sign": {"agree": 5, "disagree": 0}, "on_each_pair's_order": {"agree": 9, "disagree": 0, "too_close_to_tell": 1}, "mean_difference": -0.118, "mean_absolute_difference_as_percent_of_the_mean_size": 3.4, "mean_absolute_difference_in_changes_between_members_as_percent_of_their_mean_size": 2.4}}}, {"quantity": "the peak of the total cross section for ionisation by electrons, in Å²", "methods_and_checks": ["The binary-encounter-Bethe (BEB) model, on PySCF's Hartree–Fock orbitals with its threshold moved to DFT's ionisation energy, or on G₀W₀'s levels from ωB97X-D3(BJ). Both have core potentials beyond Ne. On 1 measured peak cross section of a transition metal's compound, BEB on Hartree–Fock's levels is off by 0.30 Å² (2.0%), but that is too few to judge."], "members": [{"member": "CoHF2 (X = H)", "note": "In the reference determinant of CCSD(T), CoHF2 is a mixture of spins (⟨S²⟩ is 2.26, against 2.00 for a pure triplet), which makes CCSD(T) and B2GP-PLYP-D3(BJ) less sure.", "BEB on Hartree–Fock's levels": 5.12, "BEB on G₀W₀'s levels": 6.28}, {"member": "CoF3 (X = F)", "BEB on Hartree–Fock's levels": 5.39, "BEB on G₀W₀'s levels": 6.72}, {"member": "CoF2Cl (X = Cl)", "BEB on Hartree–Fock's levels": 7.16, "BEB on G₀W₀'s levels": 8.38}, {"member": "CoF2(NH2) (X = NH2, amido)", "BEB on Hartree–Fock's levels": 6.98, "BEB on G₀W₀'s levels": 8.34}, {"member": "CoF2(OH) (X = OH, hydroxo)", "BEB on Hartree–Fock's levels": 6.2, "BEB on G₀W₀'s levels": 7.54}], "agreement": {"BEB on G₀W₀'s levels against BEB on Hartree–Fock's levels": {"on_each_member's_sign": {"agree": 5, "disagree": 0}, "on_each_pair's_order": {"agree": 10, "disagree": 0}, "mean_difference": 1.28, "mean_absolute_difference_as_percent_of_the_mean_size": 20.8, "mean_absolute_difference_in_changes_between_members_as_percent_of_their_mean_size": 9.2}}}, {"quantity": "the mean static electronic polarisability, in Å³", "methods_and_checks": ["ωB97M-V without its VV10 term, in PySCF, with all electrons in x2c-TZVPPall and diffuse functions. The polarisability is the electronic part alone, from the dipole in small static fields. The check that follows covers only the members that are marked as within it. On 16 measured polarisabilities (of hydrides, halides, three metallocenes and OsO4), ωB97M-V is off by a mean of 0.31 Å³ (3.6%), which passes the limit of 6% that was set beforehand, as do its trends."], "members": [{"member": "CoHF2 (X = H)", "note": "In the reference determinant of CCSD(T), CoHF2 is a mixture of spins (⟨S²⟩ is 2.26, against 2.00 for a pure triplet), which makes CCSD(T) and B2GP-PLYP-D3(BJ) less sure.", "ωB97M-V": 4.19}, {"member": "CoF3 (X = F)", "ωB97M-V": 4.49}, {"member": "CoF2Cl (X = Cl)", "ωB97M-V": 6.84}, {"member": "CoF2(NH2) (X = NH2, amido)", "ωB97M-V": 6.97}, {"member": "CoF2(OH) (X = OH, hydroxo)", "ωB97M-V": 5.4}]}]}